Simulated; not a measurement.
{"formula": "ScPt", "space_group": "Cmcm", "property": "optical response and colour of a metal", "method": {"name": "r²SCAN", "program": "dft", "known_error": "In our tests on 21 metals, its reflectance near 633 nm missed the measured one by 4 percentage points in the median, but by 19 to 28 in copper, TiN and AuAl₂, and in an earlier test by 38 in VN."}, "notes": ["The spectrum is that of independent particles, without local fields or spin–orbit coupling. The free electrons' damping isn't calculated, but taken as 0.1 eV. The transitions between bands are smeared by 0.1 eV, and their lifetimes, which would smooth peaks and dips, are left out.", "A reflectance is a flat surface's at normal incidence, and the colour is that of its mirror reflection in daylight. They and ε are means over polarisations. The film is free-standing and has that mean ε, and the sunlight is AM1.5G. The sphere is far smaller than the wavelength, and a value for a range is a mean over photon energy.", "The lowest plasmon is taken as the first energy at which ε₁ rises through zero with an ε₂ under 2, or under 5 if that zero is sharp. The strongest peak of energy loss can lie far higher. Over 8 eV ε₁ often grazes zero, so the plasmon can be many eV wide, and another zero could have counted. Its energy hasn't been tested against measurement."], "caution": "The crystal's structure or ground state is in some doubt; see the notes after the results.", "values": {"unscreened_plasma_energy_of_free_electrons_eV": 4.94, "least_unscreened_plasma_energy_over_polarisations_eV": 3.58, "polarisation_of_plasmon_and_onset": "along c", "lowest_plasmon_eV": 11.6, "interband_onset_eV": null, "reflectance_percent": {"450 nm": 52, "550 nm": 50, "633 nm": 53, "650 nm": 53}, "permittivity_at_633_nm": {"ε1": 3.4, "ε2": 18}, "interband_ε2": {"0.5 eV": 49, "0.75 eV": 32, "1 eV": 22, "1.25 eV": 20, "1.5 eV": 16, "2 eV": 18, "3 eV": 12, "5 eV": 11}, "colour_CIELAB": {"L*": 77, "a*": 2, "b*": 0, "C*": 2}, "sunlight_absorbed_by_an_opaque_piece_percent": 43, "daylight_through_a_10_nm_film_percent": 26, "width_of_hyperbolic_range_eV": 0.0, "absorption_of_a_small_sphere_in_water_um2_per_um3": {"400 to 700 nm": 16, "700 to 1350 nm": 7.1}, "mean_interband_ε2_from_800_to_2500_nm": 26}, "structure": {"cell": {"a": 3.408, "b": 9.917, "c": 4.399}, "sites": [["Sc", "4c", 0, 0.1388, 0.25], ["Pt", "4c", 0, 0.4104, 0.25]], "relaxed_in": "r²SCAN", "starting_structure": "a calculated one from the Alexandria database"}, "ground_state": {"method": "r²SCAN", "program": "dft", "energy_above_hull_meV_per_atom": 37, "magnetic_order": "none"}, "notes_on_the_results": {"notes": ["The free electrons' plasma energy is 4.94 eV (5.3 along a, 3.6 along b and 5.7 along c). The plasmon is given for light polarised along c, where the crystal conducts best. That polarisation's ε₁ first rises through zero at 1.49 eV, but with an ε₂ of 7.9 that is too damped to count as a plasmon. The lowest zero that is sharp, or has little loss, is the plasmon at 11.60 eV.", "Up to 8 eV, the mean ε₂ of the transitions between bands has a local peak of 50 at 0.5 eV. For light polarised along c, the ε₂ of the transitions between bands is already over 1 at 0.3 eV, the lowest energy that is looked at, so no onset is given. A clear window, in which it stays under 1 just above the plasmon, is looked for only where the plasmon lies under 5 eV.", "At 633 nm, by axis, ε is −9.3 + 16i along a, 10 + 21i along b and 9.3 + 18i along c. Depending on the polarisation, it reflects 64% along a, 50% along b and 46% along c, a contrast of 18 points.", "Between 0.5 and 5 eV, a small sphere of it in water absorbs with its most prominent peak at 1.46 eV, where its cross-section for each volume is 11 μm² per μm³ and ε is −1.1 + 8.1i for the polarisation that absorbs most. By 5 eV that cross-section has risen further, to 45. The sphere's plasmon needs ε₁ near −3.5 and a small ε₂.", "From 3.44 eV to 5.33 eV, ε₁ is negative for one polarisation and positive for another, and that is the widest of several such stretches. But to count as hyperbolic it has to be larger in size than ε₂ in both, and no such range is 0.05 eV wide. Within that stretch it comes nearest at 3.72 eV, where ε is 0.90 + 8.7i along a, 3.9 + 11i along b and −3.0 + 13i along c.", "The remaining notes are on the crystal's structure and ground state.", "The crystal lies 37 meV per atom above another structure of this formula, one from OQMD in space group Cmcm too but with its atoms arranged differently.", "Another structure of this formula, a measured one (COD 1523662) in space group Pm-3m, lies 21 meV per atom below the crystal."]}, "run_times": {"this_property": ["r²SCAN single point with independent-particle optics (4 atoms, 756 k-points, 378-point k-mesh for the optics, 73 bands, k·p interpolation between the k-points): 49 s on 4 vCPUs (Intel Xeon)."]}}